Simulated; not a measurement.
{"formula": "YNi6Pd6", "space_group": "Immm", "property": "magnetocrystalline anisotropy and orbital moments", "method": {"name": "r²SCAN with spin–orbit coupling, in the projected form, by second variation, summed by tetrahedra, without the spins' canting", "program": "dft", "known_error": "On 20 ferromagnetic metals in our tests, given their measured structures and orders, it had the measured easy direction for 16 and the anisotropy constant within a factor of two for 10, but another order can reverse its sign. r²SCAN has no unique form for spins that can tilt. On 60 random magnets with small cells, in the DFT code but with smearing, older PAW data and coarser k-meshes, the spin–orbit part in its multicollinear form, which we trust less, differed from the projected form's by a median of 21%, and had the other sign for 6."}, "notes": ["The anisotropy field is 2K/M, the magnetic hardness is √(K/μ₀M²), and the bound on the energy product is for a coercivity as large as that field.", "The anisotropy is for 0 K, and includes the dipolar energy. We haven't tested the orbital moments against measurements.", "An element's sites are numbered as they come in the structure.", "The remaining notes are on the crystal's structure and ground state.", "r²SCAN can give a metal moments that are too large, or that the real one lacks, and can choose the wrong order."], "values": {"anisotropy_constant_MJ_per_m3": 0.88, "anisotropy_energy_meV_per_magnetic_atom": 0.16, "easy_axis": "c", "hard_axis": "b", "direction_is_clear_of_the_k_point_error": true, "anisotropy_field_T": 5.8, "magnetic_hardness_parameter": 2.74, "bound_on_the_energy_product_kJ_per_m3": 29, "spin_magnetisation_T": 0.38, "orbital_moments_μB": {"spins along c": {"Y": -0.001, "Ni1": 0.074, "Ni2": 0.066, "Pd1": 0.01, "Pd2": 0.005, "Pd3": 0.017}, "spins along a": {"Y": -0.005, "Ni1": 0.064, "Ni2": 0.06, "Pd1": 0.011, "Pd2": 0.012, "Pd3": 0.022}}}, "structure": {"cell": {"a": 4.89, "b": 8.46, "c": 8.677}, "sites": [["Y", "2a", 0, 0, 0], ["Ni", "4j", 0.5, 0, 0.2379], ["Ni", "8k", 0.25, 0.25, 0.25], ["Pd", "4g", 0, 0.3439, 0], ["Pd", "4h", 0, 0.3105, 0.5], ["Pd", "4i", 0, 0, 0.3453]], "relaxed_in": "r²SCAN", "starting_structure": "a calculated one from the Alexandria database"}, "ground_state": {"method": "r²SCAN", "program": "dft", "energy_above_hull_meV_per_atom": 44, "magnetic_order": "ferromagnetic"}, "notes_on_the_results": {"notes": ["Spin–orbit coupling is added to the collinear state by second variation. In r²SCAN the spin moments within atomic spheres are Y −0.06, Ni1 1.01, Ni2 0.90, Pd1 0.12, Pd2 0.13, Pd3 0.23 μB.", "The easiest direction is c. Spins along a cost 0.164 meV per magnetic atom more, and along b, the hardest, 0.170. The barrier between the first two is K = 0.88 MJ/m³, to within about 0.17 from the k-points and how they are summed.", "In meV per magnetic atom, the energy along a less that along c is made of +0.107 from spin–orbit coupling in second variation with smearing, +0.064 from removing the smearing and −0.007 from the dipolar fields between the atoms (without a sample's shape). Half the change in each element's spin–orbit energy is Y +0.004, Ni +0.058, Pd +0.041. That splits what two elements cause together equally between them, and would add up to the first part if second order were exact. The shares leave out what removing the smearing adds, so they are at best a rough guide to which element causes the anisotropy.", "Orbital moments are means over a site's atoms, projected on orthogonalised (Löwdin) atomic orbitals, in second variation, and positive where parallel to the atom's spin.", "The dipolar part is summed over the spin density of the run without spin–orbit coupling. It leaves out each atom's field on itself, taking an atom to be all the points that lie nearest to it.", "In its projected form, r²SCAN sees the spin density only along the direction that is being tested, so a tilt of the spins away from that direction has no exchange field. Symmetry lets the spins cant when they lie along some of these directions. The projected form leaves out the energy of that canting, which can exceed the whole anisotropy, and reverse its sign.", "The moments in this calculation differ from the ground state's by up to 0.17 μB, so it may be in another electronic state, with another anisotropy.", "The finest k-mesh has 8,748 points. The directions' energies are summed on it by tetrahedra, which have no smearing but converge more slowly with the k-mesh. The density, the spin and orbital moments and the elements' shares have a Gaussian smearing of 0.1 eV. The PAW data and the cutoff, of 528 eV, are the defaults of the DFT code."]}, "run_times": {"this_property": ["r²SCAN single point (13 atoms, 324 k-points, spin-polarised): 68 s on 8 vCPUs (Intel Xeon).", "NumPy and SciPy, dipolar sum over the spin density: 6 s on 8 vCPUs (Intel Xeon).", "r²SCAN single point with force-theorem magnetic anisotropy, continued from the converged state, 2 runs (13 atoms, 324 k-points, spin-polarised): 6.0 min (2,592-point k-mesh for the non-self-consistent bands) and 14 min (8,748-point k-mesh for the non-self-consistent bands) on 8 vCPUs (Intel Xeon).", "Together these used 2.8 vCPU-hours."]}}